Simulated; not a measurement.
{"formula": "TlCu6O8Br", "space_group": "Fm-3m", "property": "optical response and colour of a metal", "method": {"name": "r²SCAN", "program": "dft", "known_error": "In our tests on 21 metals, its reflectance near 633 nm missed the measured one by 4 percentage points in the median, but by 19 to 28 in copper, TiN and AuAl₂, and in an earlier test by 38 in VN."}, "notes": ["The spectrum is that of independent particles, without local fields or spin–orbit coupling. The free electrons' damping isn't calculated, but taken as 0.1 eV. The transitions between bands are smeared by 0.1 eV, and their lifetimes, which would smooth peaks and dips, are left out.", "A reflectance is a flat surface's at normal incidence, and the colour is that of its mirror reflection in daylight. They and ε are means over polarisations. The film is free-standing and has that mean ε, and the sunlight is AM1.5G. The sphere is far smaller than the wavelength, and a value for a range is a mean over photon energy. The dip is the lowest clear local minimum from 390 to 750 nm, and its place is only rough.", "The lowest plasmon is taken as the first energy at which ε₁ rises through zero with an ε₂ under 2, or under 5 if that zero is sharp.", "The remaining notes are on the crystal's structure and ground state.", "Without a U, r²SCAN can turn an insulating oxide or halide with moments into a metal.", "r²SCAN can give a metal moments that are too large, or that the real one lacks, and can choose the wrong order."], "caution": "Some of these results are doubtful; see the notes after them.", "structure": {"cell": {"a": 9.191}, "sites": [["Tl", "4a", 0, 0, 0], ["Cu", "24d", 0, 0.25, 0.25], ["Br", "4b", 0.5, 0.5, 0.5], ["O", "32f", 0.1453, 0.1453, 0.1453]], "relaxed_in": "r²SCAN", "starting_structure": "a guess, made by putting other elements into a structure that a learned potential had relaxed, and scaling its cell"}, "values": {"unscreened_plasma_energy_of_free_electrons_eV": 1.33, "polarisation_of_plasmon_and_onset": "in the direction in which the crystal conducts best", "lowest_plasmon_eV": null, "interband_onset_eV": null, "reflectance_percent": {"450 nm": 31, "550 nm": 32, "633 nm": 28, "650 nm": 27}, "permittivity_at_633_nm": {"ε1": 5.7, "ε2": 6.1}, "dip_in_reflectance": {"wavelength_nm": 650, "reflectance_percent": 27}, "interband_ε2": {"0.5 eV": 17, "0.75 eV": 7.9, "1 eV": 5.2, "1.25 eV": 4.0, "1.5 eV": 7.5, "2 eV": 6.3, "3 eV": 5.0, "5 eV": 5.7}, "colour_CIELAB": {"L*": 62, "a*": -2, "b*": 1, "C*": 2}, "sunlight_absorbed_by_an_opaque_piece_percent": 70, "daylight_through_a_10_nm_film_percent": 50, "width_of_hyperbolic_range_eV": null, "absorption_of_a_small_sphere_in_water_um2_per_um3": {"400 to 700 nm": 21, "700 to 1350 nm": 6.3}, "mean_interband_ε2_from_800_to_2500_nm": 7.1}, "ground_state": {"method": "r²SCAN", "program": "dft", "energy_above_hull_meV_per_atom": 0, "magnetic_order": "ferrimagnetic", "kind_of_order_is_decided_in_this_method": false}, "notes_on_the_results": {"notes": ["The free electrons' plasma energy is 1.33 eV (1.6 at 45° from a, 1.2 at 45° from a and 1.1 along c). The plasmon is given for light polarised in the direction in which the crystal conducts best. That polarisation's ε₁ first rises through zero at 0.28 eV, but with an ε₂ of 25 that is too damped to count as a plasmon. That polarisation has no plasmon up to 24 eV.", "Up to 8 eV, the mean ε₂ of the transitions between bands has local peaks of 18 at 0.4 eV, 8.3 at 1.6 eV, 5.8 at 5.1 eV and 4.3 at 6.7 eV. For light polarised in the direction in which the crystal conducts best, the ε₂ of the transitions between bands is already over 1 at 0.3 eV, the lowest energy that is looked at, so no onset is given.", "Between 0.5 and 5 eV, a small sphere of it in water absorbs with its most prominent peak at 3.08 eV, where its cross-section for each volume is 39 μm² per μm³ and ε is 0.33 + 4.1i for the polarisation that absorbs most. The sphere's plasmon needs ε₁ near −3.5 and a small ε₂.", "From 0.47 eV to 0.71 eV, ε₁ is negative for one polarisation and positive for another. But to count as hyperbolic it has to be larger in size than ε₂ in both, and no such range is 0.05 eV wide. Within that stretch it comes nearest at 0.60 eV, where ε is −3.2 + 15i at 45° from a and 3.6 + 13i at 45° from a.", "r²SCAN puts the filled d bands of Cu too high, so any transitions from them begin too low, in a true metal by some tenths of an eV. These are the figures of the magnetic order that is given, and can change much with that order. The plasma energy and colour can be far off if the moments are false. Its magnetic order, with its orbitals, has less symmetry than the structure, and so adds to any difference between polarisations. Domains, or warmth, would average that part out.", "The order of its spins splits polarisations that the structure makes alike, so its contrast between polarisations and any hyperbolic range may owe something to that order, and aren't given as values.", "The remaining notes are on the crystal's structure and ground state.", "The magnetic order is undecided, since the lowest states are too close to rank with confidence.", "In its magnetic order, a distortion strains the crystal by up to 0.4% and shifts atoms by up to 0.03 Å, which is averaged out in the structure that is given."]}, "run_times": {"this_property": ["r²SCAN single point with independent-particle optics (16 atoms, 8×8×8 k-mesh, 156 bands, k·p interpolation between the k-points, spin-polarised): 2.3 min on 16 vCPUs (Intel Xeon)."]}}